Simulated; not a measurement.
{"formula": "Pd2ZrIn", "space_group": "Fm-3m", "property": "relaxed structure and ground state", "method": {"name": "r²SCAN+D3", "program": "dft", "in_general": "The crystal is relaxed with density functional theory in a plane-wave PAW code, using r²SCAN+D3, with spin. That is r²SCAN, a meta-GGA functional, with the D3(BJ) correction for dispersion forces. DFT starts from a learned potential's guess (PET-MAD or PET-OMat) where that lies near the starting structure, and from the starting structure too where the guess goes far. A few collinear magnetic orders are tried wherever a moment survives, and the relaxation keeps the starting symmetry unless such an order lowers it. All this is at 0 K, for perfectly ordered crystals, without zero-point energy, spin–orbit coupling or a Hubbard U. D3 adds an attraction between pairs of atoms, whose strength goes by their elements and their numbers of neighbours. It is used with Becke–Johnson damping and without its three-body term. D4 has one, but its pair terms differ too, since they depend on charges and have other fitted numbers. In the binding between layers, chains or molecules, that difference outweighed the triples in about half of 38 crystals that we compared. For some elements the pairs' strength can change abruptly with the number of neighbours, which put steps of up to 75 meV per atom in the energies of their measured crystals as we scaled the cells. Such steps turned up with Cr, Mn, Fe, Co, Ni, Ge, Mo, Tc, Ru, Pd, In, Sn, W, Re, Tl and Pb, though seldom with some of them."}, "notes": ["The dispersion term of r²SCAN+D3 can change abruptly with an atom's number of neighbours. As we scaled measured crystals' cells, this put steps of up to 2 meV per atom in the energies of some with Pd, and of up to 5 meV per atom in the energies of some with In. We didn't check this crystal or its elements' references for such a step. One could make its cell and energy wrong."], "values": {"volume_Å3_per_atom": 17.52, "density_g_per_cm3": 9.92, "formation_energy_eV_per_atom": -0.765, "band_gap_eV": 0.0, "magnetic_order": "none"}, "structure": {"cell": {"a": 6.545}, "sites": [["Pd", "8c", 0.25, 0.25, 0.25], ["Zr", "4a", 0, 0, 0], ["In", "4b", 0.5, 0.5, 0.5]], "relaxed_in": "r²SCAN+D3", "starting_structure": "a calculated one from the Materials Cloud three-dimensional crystals database, as copied in the data set Massive Atomic Diversity", "before_relaxation": {"space_group": "Fm-3m", "cell": {"a": 6.531}, "sites": [["Pd", "8c", 0.25, 0.25, 0.25], ["Zr", "4a", 0, 0, 0], ["In", "4b", 0.5, 0.5, 0.5]]}}, "notes_on_the_results": {"notes": ["Relaxed Pd₂ZrIn: space group Fm-3m, 4 atoms in the primitive cell, 17.52 Å³ per atom, 9.92 g/cm³", "Neighbours: Pd has 4 In at 2.83 Å, 4 Zr at 2.83 Å and 6 Pd at 3.27 Å. Zr has 8 Pd at 2.83 Å and 6 In at 3.27 Å. In has 8 Pd at 2.83 Å and 6 Zr at 3.27 Å.", "Formation energy: −0.765 eV per atom, from fcc Pd (space group Fm-3m, ferromagnetic in r²SCAN+D3, unlike the real metal; the moments lower it by about 10 meV per atom), ω-Zr (space group P6/mmm; r²SCAN+D3 puts this form 16 meV per atom lower than hcp Zr) and fcc In (space group Fm-3m, not its usual form).", "Magnetism: no moments. No lower state came from starting with parallel or opposed spins.", "Band gap (r²SCAN+D3): none, so it is a metal. The density of states at the Fermi level, averaged over about 0.1 eV, is 0.65 per eV per atom."]}, "run_times": {"this_calculation": ["r²SCAN+D3 single point, 8 runs: from 3 s (4 atoms, 432 k-points, light settings) to 7 s (8 atoms, 256 k-points, spin-polarised, light settings) on 4 vCPUs (AMD EPYC), summing to 36 s.", "r²SCAN+D3 relaxation, 2 runs (4 atoms): 7 s (8×8×8 k-mesh, 5 steps) and 10 s (15×15×15 k-mesh, 4 steps) on 4 vCPUs (AMD EPYC).", "r²SCAN+D3 single point with band energies (4 atoms, 9×9×9 k-mesh, bands at 108 k-points): 5 s on 4 vCPUs (AMD EPYC).", "s-dftd3, D3 dispersion energies at several volumes (4 atoms): 1 s on 4 vCPUs (AMD EPYC).", "Together these used 3.9 vCPU-minutes."]}}